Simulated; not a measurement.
{"formula": "Hf2Ni3CuIn2", "space_group": "P3m1", "property": "plasma frequency and Fermi velocity", "method": {"name": "r²SCAN", "program": "The DFT code and BoltzTraP2 26.3.1", "known_error": "In our tests on 28 metals, its plasma frequencies missed the measured ones by 13% in the median and were mostly too high, most of all in the magnets Fe and FeSn, at 1.7 and 2.6 times the measured."}, "notes": ["BoltzTraP2 interpolated the bands from 202 irreducible k-points. The sums over the Fermi surface are at 300 K, without spin–orbit coupling. The plasma frequency is Drude's, unscreened. All electrons are taken to have one mean free path λ, which isn't calculated. Correlations that make electrons heavier are left out."], "structure": {"cell": {"a": 4.291, "c": 7.953}, "sites": [["Hf", "1a", 0, 0, 0], ["Hf", "1b", "1/3", "2/3", 0.4872], ["Ni", "1a", 0, 0, 0.3341], ["Ni", "1a", 0, 0, 0.6547], ["Ni", "1b", "1/3", "2/3", 0.1477], ["Cu", "1b", "1/3", "2/3", 0.8356], ["In", "1c", "2/3", "1/3", 0.2434], ["In", "1c", "2/3", "1/3", 0.7317]], "relaxed_in": "r²SCAN", "starting_structure": "a calculated one from the Open Quantum Materials Database"}, "values": {"plasma_frequency_eV": 3.65, "rms_fermi_velocity_1e5_m_per_s": 4.48, "resistivity_times_mean_free_path_1e-16_ohm_m2": 17.8, "lowest_plasma_frequency_eV": 2.2, "highest_plasma_frequency_eV": 4.19, "resistivity_times_mean_free_path_along_best_axis_1e-16_ohm_m2": 13.9, "resistivity_times_mean_free_path_along_worst_axis_1e-16_ohm_m2": 40.5}, "ground_state": {"method": "r²SCAN", "program": "dft", "energy_above_hull_meV_per_atom": 33, "magnetic_order": "none"}, "notes_on_the_results": {"notes": ["The plasma frequency is 4.19 eV in the ab plane and 2.20 along c, with a root mean square of 3.65. On their own k-mesh, these sums have 0.40 states per eV and atom at the Fermi level.", "The resistivity times λ is 13.9 × 10⁻¹⁶ Ω m² in the ab plane and 40.5 along c, with a harmonic mean of 17.8."]}, "run_times": {"this_property": ["r²SCAN single point with band energies (8 atoms, 405 k-points, bands at 84 k-points): 25 s on 4 vCPUs (AMD EPYC).", "r²SCAN single point with band energies, 2 runs (8 atoms, 405 k-points): 16 s (bands at 202 k-points) and 21 s (bands at 320 k-points) on 16 vCPUs (AMD EPYC).", "BoltzTraP2, band interpolation and Boltzmann transport, 2 runs (8 atoms, 6 bands): 4 s (84 irreducible k-points) and 4 s (202 irreducible k-points) on 4 vCPUs (Intel Xeon).", "Together these used 12 vCPU-minutes."]}}